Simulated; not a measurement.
{"formula": "ZnGaSb2", "space_group": "I-42d", "property": "Bader charges", "method": {"name": "r²SCAN+rVV10, with Bader's analysis of the density", "program": "our DFT code", "known_error": "In our tests on over 100 crystals, our DFT code's and VASP's mean charges of an element differed by 0.01 e in the median, and by about 0.3 e at most, in perchlorates, where our DFT code's match a calculation with all the electrons."}, "notes": ["A Bader charge is not an oxidation state: in a salt it's usually smaller, and in an alloy it also counts how the atoms share the space.", "Our own script averages the atoms' charges, and gives any maximum of the density on a bond between two like atoms of a non-metal or metalloid to those atoms.", "Electrons between the atoms, as in an electride, count as an atom's unless the density has a maximum there.", "The values leave out spin–orbit coupling."], "structure": {"cell": {"a": 6.076, "c": 12.024}, "sites": [["Zn", "4a", 0, 0, 0], ["Ga", "4b", 0, 0, 0.5], ["Sb", "8d", 0.2459, 0.25, 0.125]], "relaxed_in": "r²SCAN+rVV10", "starting_structure": "a calculated one from the Alexandria database"}, "values": {"mean_charges_e": {"Zn": 0.25, "Ga": 0.31, "Sb": -0.28}, "mean_basin_volumes_Å3": {"Zn": 18.9, "Ga": 20.9, "Sb": 35.6}}, "ground_state": {"method": "r²SCAN+rVV10", "program": "our DFT code", "energy_above_hull_meV_per_atom": 82, "magnetic_order": "none"}, "run_times": {"this_property": ["Our DFT code, r²SCAN+rVV10 single point with Bader charges (8 atoms, 432 k-points): 43 s on 4 vCPUs (Intel Xeon)."]}}